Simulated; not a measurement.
{"step": "H2O2* → 2 OH*", "covered_by": "(EtCp)*, 4 in the cell, or 2.3 a nm²", "abbreviations": {"EtCp": "ethylcyclopentadienyl, C7H9"}, "face": "Mo(110)", "about": "Part of a network of reactions for the thermal atomic layer deposition of Mo on itself. The slab was cut from the crystal at rev-vdW-DF2's lattice (a = 3.149 Å), and is 6.7 Å thick, with its lowest 50% of atoms held. In rev-vdW-DF2's tests of this slab with Cl, CO and an adatom, a finer k-mesh than the energies' moved an energy of adsorption by up to 0.03 eV (1.5%), a wider cell (where the site was the same) by 0.02 eV (0.8%), and more held layers by 0.02 eV (0.9%), where the percentages are of those energies' mean size. ", "method": "Plane-wave PAW DFT in our DFT code. rev-vdW-DF2 made the structures and vibrations, from starts that learned potentials proposed, and r²SCAN+rVV10, optB88-vdW and RPBE are single points on those structures. optB88-vdW is close kin to rev-vdW-DF2, so their agreement shows little. RPBE has no dispersion, so it binds large fragments too weakly, to the slab and to each other. A star marks what is adsorbed. Energies are electronic, with no zero-point energy unless they say so. PET-MAD ran with D3 dispersion. The slab is Mo100, with its lowest 50 atoms held, in a cell of 1.75 nm² by 25 Å, with a dipole correction. Its k-mesh is 2×2 shifted for structures and 3×3 for energies, which are extrapolated from a Gaussian smearing of 0.2 eV. Each energy had a search for lower electronic states. rev-vdW-DF2's also tested for a magnet, and the other methods have spin only where it found one. In a bond or a structure the slab's atoms are marked (s) and the layer's (l), and z is from the slab's highest atom under the layer alone. Atoms count as bonded within 1.22 times the sum of their covalent radii plus 0.1 Å, and hollows of different stacking aren't told apart. Wavenumbers are with the slab held still, so by the reduced mass the stretch of a bond to one of its atoms is too low, by up to about half where that atom is much the lighter. The layer is held still too, so the stretch of a heavy atom's bond to one of its light atoms can be several times too low. The layer's copies are spectators, and whatever the equation names is added to them. Every structure has that same count, which stay whole on the slab but are arranged anew, and its energy is taken against the layer alone, as its own search arranged it, which needn't be the lowest way. What is added can squeeze the spectators into the rest of a small cell, which can cost more than on a wide face at this coverage. Only a metal atom that is added, bare or in a complex, may bond to spectators, and not if one of its ligands is their like. Any other bond to one counts as another species, and so as another step. Whether such a layer would form, or last at a process's temperature, isn't tested here. Each reactant and product is at its lowest found, in a cell of its own with the whole layer.", "the_layer_alone_in_rev-vdW-DF2": {"copies_by_their_bonds": {"C to 1 Mo; C to 2 Mo (×4)": 3, "C to 1 Mo (×2); C to 2 Mo; C to 3 Mo (×2)": 1}}, "search": "The learned potential PET-MAD began 18 scans and 40 guesses with the bonds half made, tried tops in 112 further arrangements of the spectators, and refined the lowest. DFT tried 4 of its lowest paths, and a lower one may exist. Moves between sites, of the spectators too, are taken to be faster than the step.", "known_errors": ["Against 15 barriers of small molecules on Ru, Rh, Ir and NiAl, derived from measurements (three are those of functionals that match molecular beams, one of them RPBE), the mean absolute error was 0.41 eV (46% of the mean size) in rev-vdW-DF2, 0.50 (55%) in r²SCAN+rVV10, 0.35 (39%) in optB88-vdW and 0.16 (18%) in RPBE. On average rev-vdW-DF2 put the 7 from the gas 0.56 eV (77%) too low, the 5 splittings on the surface 0.29 eV (31%) too low and the 3 recombinations 0.28 eV (22%) too high. In rev-vdW-DF2, 29 differences between them of over 0.2 eV (0.87 on average) were 58% off, and 86% had the right sign. So rev-vdW-DF2 missed our pass mark (0.2 eV and 25%, with differences under 50% off and 85% right in sign). RPBE met it. Trends between faces are barely tested. No measured case had a halogen, a precursor or a large ligand, or was on Mo or a silicide.", "That check is of clean faces. Among spectators only two values were checked, water's binding among O on Ru and CO's barrier to burning among O on Rh (with 0.44 of a layer, against the measured 0.5), and the mean absolute error was 0.18 eV (20% of the mean size) in rev-vdW-DF2, 0.33 (37%) in r²SCAN+rVV10, 0.18 (21%) in optB88-vdW and 0.27 (30%) in RPBE. These are too few for a pass.", "A lower arrangement may exist. A fragment that is no step's reactant has seldom had such a start.", "Of 161 random states and tops on covered faces, a search twice as long from another seed found one lower by over 0.1 eV for 29 (18%), by 1.12 eV at most, and only a higher one for 25. It found one for 1 of the 2 that had none.", "In 14 random cases with no spin in the narrower cells, VASP's r²SCAN+rVV10 gave the saddles' heights over their two ends within 0.008 eV of this program's on average (1.0% of their mean size), and 0.04 eV at worst."], "outcome": "On the lowest proposed path DFT found no saddle, and its start relaxed straight to the products. The top is no stationary point: DFT relaxed it with its reacting coordinates held where PET-MAD's path was highest, and with springs on any other bond within the adsorbate that was about to part.", "top_above_the_reactants_eV": {"covered": {"rev-vdW-DF2": -0.01, "r²SCAN+rVV10": -0.01, "optB88-vdW": 0.01, "RPBE": 0.36, "range": "0.37 eV, of values near zero (0.02 eV without RPBE)"}}, "top_above_the_free_molecule_eV": {"covered": {"rev-vdW-DF2": -0.52, "r²SCAN+rVV10": -0.6, "optB88-vdW": -0.57, "RPBE": 0.42, "range": "1.02 eV, 193% of their mean size (0.08 eV without RPBE)", "signs": "differ, but only by RPBE's"}}, "top_above_the_products_eV": {"covered": {"rev-vdW-DF2": 5.27, "r²SCAN+rVV10": 5.68, "optB88-vdW": 5.31, "RPBE": 4.92, "range": "0.76 eV, 14% of their mean size (0.41 eV without RPBE)"}}, "reaction_energy_eV": {"covered": {"rev-vdW-DF2": -5.28, "r²SCAN+rVV10": -5.69, "optB88-vdW": -5.3, "RPBE": -4.56, "range": "1.13 eV, 22% of their mean size (0.41 eV without RPBE)", "signs": "agree"}}, "rates": {"about": "By transition-state theory, at kT/h over the highest in free energy of the top and the two sides, with no tunnelling, diffusion or count of equivalent paths. Where two fragments meet, a constant is per site, and is to be multiplied by both coverages. The adsorbate's atoms vibrate harmonically on a rigid slab, with imaginary modes and those under 50 cm⁻¹ raised to that, which understates the entropy of what is loosely bound. They leave out the layer's own vibrations and the entropy of its arrangements.", "°C": [200, 300, 400], "forward": {"rev-vdW-DF2_zero_point_change_to_the_top_eV": -0.04, "rev-vdW-DF2_prefactor_over_the_top_at_300_°C_per_s": "9.4e+11", "log10_rate_constant_per_s": {"rev-vdW-DF2": [12.5, 12.4, 12.3], "r²SCAN+rVV10": [12.5, 12.4, 12.3], "optB88-vdW": [12.3, 12.2, 12.2], "RPBE": [8.5, 9.1, 9.5], "range": [4.0, 3.3, 2.8], "range_without_RPBE": [0.2, 0.2, 0.1]}}, "backward": {"rev-vdW-DF2_zero_point_change_to_the_top_eV": -0.04, "rev-vdW-DF2_prefactor_over_the_top_at_300_°C_per_s": "7.2e+13", "log10_rate_constant_per_s": {"rev-vdW-DF2": [-42.0, -32.2, -25.3], "r²SCAN+rVV10": [-46.3, -35.7, -28.3], "optB88-vdW": [-42.3, -32.5, -25.6], "RPBE": [-38.2, -29.1, -22.7], "range": [8.1, 6.6, 5.6], "range_without_RPBE": [4.3, 3.5, 3.0]}}, "from_the_gas": {"about": "Of an ideal gas that is trapped at every collision, and then either leaves or takes this step, on 15 sites a nm². It assumes a free way to where the path begins, which may be a ready hole in the layer, so the real chance may be orders of magnitude lower.", "collisions_per_site_and_s_at_10_Pa": [14000.0, 13000.0, 12000.0], "log10_chance_per_collision_if_the_way_in_is_free": {"rev-vdW-DF2": [0.0, 0.0, -0.1], "r²SCAN+rVV10": [0.0, 0.0, 0.0], "optB88-vdW": [0.0, 0.0, 0.0], "RPBE": [-8.0, -7.1, -6.5], "range": [8.0, 7.1, 6.5], "range_without_RPBE": [0.0, 0.0, 0.1]}}}, "in_rev-vdW-DF2": {"apart": {"H2O2*": "no bond to the slab", "OH*": "O to 3 Mo"}, "along_the_path": {"top": {"eV_against_the_top_on_the_structures_mesh": 0.0, "parting_O1–O3_Å": 1.62, "bonded": "O to 1 Mo"}, "after": {"eV_against_the_top_on_the_structures_mesh": -4.48, "parting_O1–O3_Å": 2.67, "bonded": "O to 1 Mo; O to 2 Mo"}}, "at_the_top": {"bonds_to_the_slab_Å": {"O1–Mo(s)": [2.15]}, "own_bonds_Å": {"O1–H2": 1.0, "O1–O3": 1.62, "O3–H4": 0.99}, "bader_charge_e": -0.37, "bader_charges_e": {"O1": -0.76, "H2": 0.55, "O3": -0.66, "H4": 0.48}, "work_function_eV": {"the_layer_alone": 3.34, "with_it": 3.56}, "wavenumbers_cm-1": "454i 36i 153 165 228 351 533 717 1040 1093 3069 3385", "to_the_nearest_spectators_Å": ["H2–C(l) 1.96", "O1–H(l) 2.07", "O3–H(l) 2.21"], "structure_Å": "O1 0.00 0.00 2.09; H2 0.48 -0.88 2.05; O3 -1.15 -0.40 3.15; H4 -1.76 -0.82 2.49; Mo(s) -0.15 0.10 -0.05; C(l) 0.42 -2.83 2.14; H(l) 1.71 1.09 2.53; H(l) -2.65 0.89 2.17"}}, "notes": ["On the clean face's lowest proposed path DFT found no saddle, as it only falls towards the products, so there is no top to compare.", "Some of the clean face's values are from a cell of another width."], "doubts": ["The barrier to getting through the layer from the gas has no estimate here, and may be what limits this step.", "Some of these results are doubtful; see the notes after them."], "notes_on_the_results": {"doubts": ["In rev-vdW-DF2 2 of 4 starts of H2O2* didn't stay as they were. The lowest of those became 2 OH*, 4.45 eV below the given state, which may be short-lived."]}, "run_times": ["a search for a fragment's layers with the learned potential PET-MAD (244 atoms): 8,285 s on 16 vCPUs (AMD EPYC).", "anneals by molecular dynamics, and relaxations with a learned potential, and not DFT (164 atoms): 132 s on one shared H100.", "relaxations with a learned potential, and not DFT (164 atoms): 2 s on one shared H100.", "rev-vdW-DF2 relaxation of a slab in our DFT code, 4 runs (164 atoms): 325 to 925 s each on 16 vCPUs (AMD EPYC).", "a run of our DFT code that needed more memory, 2 runs (164 to 168 atoms): 303 to 347 s each on 16 vCPUs (AMD EPYC).", "rev-vdW-DF2 single point on a slab in our DFT code, with a search for lower electronic states, 2 runs (164 to 168 atoms): 299 to 453 s each on 32 vCPUs (AMD EPYC).", "a search for a fragment's poses with the learned potential PET-MAD (104 atoms): 360 s on 16 vCPUs (AMD EPYC).", "a search for a step's saddles with the learned potential PET-MAD, 2 runs (104 to 168 atoms): 1,289 to 7,609 s each on 16 vCPUs (AMD EPYC, Intel Xeon).", "a search for a fragment's poses among spectators with the learned potential PET-MAD (168 atoms): 1,161 s on 16 vCPUs (AMD EPYC).", "rev-vdW-DF2 search for a saddle and its ends in our DFT code, with the learned potential PET-MAD choosing the steps (168 atoms): 2,547 s on 16 vCPUs (AMD EPYC).", "rev-vdW-DF2 single point on a slab in our DFT code, with a search for lower electronic states, 2 runs (164 atoms): 218 to 1,869 s each on 16 vCPUs (Intel Xeon).", "r²SCAN+rVV10 single point on a slab in our DFT code, with a search for lower electronic states, 2 runs (164 to 168 atoms): 468 to 633 s each on 16 vCPUs (AMD EPYC, Intel Xeon).", "optB88-vdW single point on a slab in our DFT code, with a search for lower electronic states, 2 runs (164 to 168 atoms): 138 to 219 s each on 16 vCPUs (AMD EPYC, Intel Xeon).", "RPBE single point on a slab in our DFT code, with a search for lower electronic states, 2 runs (164 to 168 atoms): 150 to 348 s each on 16 vCPUs (AMD EPYC, Intel Xeon).", "rev-vdW-DF2 force constants of an adsorbate by finite differences in our DFT code (168 atoms): 1,417 s on 16 vCPUs (Intel Xeon)."]}